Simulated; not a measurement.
{"film": "amorphous In–Ga–Zn oxide (In:Ga:Zn = 2:1:1)", "defect": "an oxygen vacancy", "method": "Plane-wave PAW DFT in VASP 6.6.1, with the potentials In_d, Ga_d_GW, Zn, O and H, at 450 eV, in a periodic amorphous cell of about 72 metal atoms, made self-consistent at the one k-point (¼, ¼, ¼). Each run begins with a rough one in PBEsol, which in a charged cell gives a BRMIX warning, as it starts from neutral atoms. Every run is a single point at a structure that r²SCAN relaxed in our DFT code, in a cell that a learned potential had quenched. A defect's structure is a minimum from a search about one site. It needn't be the lowest there, nor its charge the stable one. The cell has one defect for about 100 O, and a uniform background cancels any charge. Its O are matched to the perfect film's by the least movement, which also names any vacant site, and a distance from the defect is from the nearest of that site and its H. The O K edge is the absorption of X-rays by one O's 1s electron, in the dipole approximation, as the mean of three polarisations. The cell is made self-consistent, without spin, with a whole 1s electron or half of one taken from that O and from the cell, in the meta-GGA r²SCAN or LAK. With that density held, the empty levels are found at four special k-points. A line's energy is its level, plus the cost in total energy of the whole hole in the same functional, plus one constant for each method, which puts crystalline ZnO's highest peak at 537.6 eV, the median of seven published spectra, which span 1.1 eV. Lines are Gaussians, 1 eV wide at half height, and there are no vibrations or excitations of a second electron. Everything is for 528 to 548 eV. The edge is where the cross-section first reaches 0.25 Mb, the mean energy is weighted by it, and a peak is a maximum that stands out by 3% of the highest. An initial-state shift is the depth of r²SCAN's 1s level with no hole, less the mean in the perfect cell. For that, the levels of the half of the atoms that lie furthest from the defect are aligned with the perfect cell's. The O is the hydroxyl's, or at a vacancy the one within 4 Å whose level the vacancy changes most, up or down. It's compared with the O at the same site of the perfect film. A film's spectrum would be the mean over all its O. In, Ga and Zn count as bonded to O within 2.65, 2.35 and 2.5 Å, and to H within 2.45, 2.2 and 2.25, and H to O within 1.3.", "film's_making": "The film is modelled by 8 cubic, periodic and stoichiometric cells of 171 atoms, with no surface and no hydrogen of their own. A learned potential cooled each from a melt, at 10 K/ps from 1,900 to 700 K, at no pressure. r²SCAN relaxed the cells to zero pressure, though a cube keeps a shear stress of about 1 GPa, and aged them: it put a vacancy (neutral, and +2) or a proton at each O, or a hydride beside each metal atom, relaxed, undid that and relaxed again, and kept any form that was over 0.04 eV lower with no O–O or metal–metal bond. A wider search can still find lower ones. A sputtered or ALD film isn't made so, and its structure may differ.", "known_errors": "At three sites in r²SCAN with a whole hole, a 3×3×3 mesh in place of the four k-points changed the cross-section by 1% on average, and moved the edge and peaks by at most 0.1 eV, though a faint peak can come or go. No larger cell was tried, and no second code has repeated a spectrum.", "lab_check": "Six measured peaks of crystalline β-Ga₂O₃, In₂O₃ and Mg(OH)₂ were compared with our nearest ones. On the scale that we had fixed beforehand, from the highest peaks of ZnO and MgO, r²SCAN's with a whole hole were 1.0 eV off on average, or 30% of the peaks' spacing, which misses our bar of 15%. That matched different peaks of MgO, so after seeing the spectra we set the scale here on ZnO alone. On it the miss is 0.5 eV (15%) with a whole hole in either functional, which is no fresh test. Half a hole does as well on the oxides, but gives no separate first peak in the hydroxide. The heights weren't checked, and we found no measured spectrum of a film like these or of a defect.", "series": "O K edges: oxygen vacancies in amorphous In–Ga–Zn oxide (In:Ga:Zn = 2:1:1)", "cell": {"name": "cell 8, site 147", "atoms_with_no_defect": "In36 Ga18 Zn18 O99", "side_Å": 12.94, "film's_density_g/cm³": 6.1}, "charge": "0", "metals_about_the_vacant_site_in_the_perfect_film": "InGa2Zn", "atoms_within_4_Å_of_the_defect_or_described_below,_by_their_numbers_in_this_cell,_xyz_in_Å": "the vacant site: 0.00 0.00 0.00; Ga 45: 1.09 0.33 1.08; Ga 47: 0.02 -1.56 -0.27; In 14: 0.45 1.61 -1.38; Zn 65: -2.03 -0.13 1.24; O 74: 1.26 2.24 0.51; O 101: -1.62 -1.64 -1.28; O 90: -1.08 1.02 2.36; O 122: -1.56 -1.97 1.30; O 121: 2.82 -0.10 0.45; O 155: -0.80 0.71 -2.74; O 168: 0.88 -1.96 -2.03; O 91: 1.42 -2.70 0.44; O 110: 1.54 -0.26 2.78; O 106: -3.21 0.48 -0.18; O 118: -1.50 2.97 -0.32; O 105: 2.35 1.04 -2.31; In 1: -2.77 0.11 -2.42; In 7: -0.07 3.85 1.01", "O": "atom 155", "is": "the most changed O within 4 Å", "neighbours_(and_how_many_O_each_metal_has)": "In at 2.05 Å (5 O), In at 2.09 Å (6 O), In at 2.19 Å (6 O)", "from_the_defect_Å": 2.94, "in_the_perfect_film": "In at 2.08 Å (6 O), In at 2.09 Å (6 O), In at 2.16 Å (6 O)", "moved_from_there_Å": 0.08, "initial-state_shift_in_r²SCAN_eV": 0.17, "of_which_the_change_from_the_perfect_film_eV": 0.26, "absorption_in_the_perfect_film": {"cross-section_in_Mb_at_every_0.5_eV_from_528_eV": {"r²SCAN, whole hole": "0.00 0.00 0.00 0.00 0.01 0.04 0.11 0.27 0.55 0.84 1.05 0.99 0.76 0.60 0.52 0.54 0.59 0.64 0.64 0.71 0.77 0.77 0.73 0.73 0.71 0.64 0.55 0.41 0.31 0.25 0.21 0.20 0.21 0.24 0.27 0.27 0.29 0.32 0.34 0.34 0.37", "r²SCAN, half a hole": "0.00 0.00 0.00 0.01 0.03 0.08 0.17 0.32 0.53 0.84 1.09 1.06 0.90 0.72 0.63 0.63 0.67 0.65 0.71 0.84 0.91 0.89 0.89 0.92 0.94 0.92 0.74 0.55 0.41 0.31 0.26 0.26 0.28 0.28 0.27 0.29 0.33 0.36 0.36 0.38 0.41", "LAK, whole hole": "0.00 0.00 0.00 0.00 0.01 0.04 0.11 0.29 0.55 0.81 0.99 0.96 0.77 0.62 0.54 0.52 0.57 0.61 0.61 0.68 0.75 0.75 0.70 0.69 0.67 0.61 0.53 0.41 0.31 0.25 0.21 0.20 0.21 0.24 0.26 0.27 0.29 0.32 0.34 0.34 0.37"}, "peaks_in_eV_(and_Mb)": {"r²SCAN, whole hole": "533.1 (1.06), 538.2 (0.78)", "r²SCAN, half a hole": "533.2 (1.11), 540.2 (0.95)", "LAK, whole hole": "533.2 (1.01), 538.2 (0.76)"}, "edge_eV": {"r²SCAN, whole hole": 531.45, "r²SCAN, half a hole": 531.27, "LAK, whole hole": 531.42}, "mean_energy_eV": {"r²SCAN, whole hole": 538.07, "r²SCAN, half a hole": 538.19, "LAK, whole hole": 538.07}}, "absorption_with_the_defect": {"cross-section_in_Mb_at_every_0.5_eV_from_528_eV": {"r²SCAN, whole hole": "0.00 0.00 0.00 0.00 0.01 0.09 0.29 0.52 0.66 0.75 0.83 0.78 0.64 0.56 0.51 0.51 0.55 0.60 0.63 0.71 0.80 0.81 0.71 0.67 0.65 0.59 0.55 0.45 0.35 0.27 0.22 0.20 0.22 0.28 0.32 0.31 0.31 0.33 0.34 0.36 0.39", "r²SCAN, half a hole": "0.00 0.00 0.00 0.01 0.04 0.19 0.42 0.61 0.69 0.80 0.91 0.85 0.77 0.67 0.59 0.59 0.63 0.64 0.69 0.84 0.97 0.92 0.84 0.84 0.82 0.82 0.72 0.58 0.45 0.34 0.27 0.27 0.31 0.34 0.33 0.32 0.34 0.36 0.38 0.40 0.44", "LAK, whole hole": "0.00 0.00 0.00 0.00 0.01 0.10 0.30 0.51 0.65 0.72 0.79 0.74 0.63 0.57 0.53 0.51 0.54 0.58 0.60 0.68 0.77 0.79 0.69 0.63 0.61 0.56 0.53 0.44 0.34 0.28 0.23 0.21 0.22 0.27 0.31 0.32 0.31 0.33 0.35 0.36 0.39"}, "peaks_in_eV_(and_Mb)": {"r²SCAN, whole hole": "533.1 (0.83), 538.3 (0.82)", "r²SCAN, half a hole": "533.0 (0.91), 538.1 (0.98)", "LAK, whole hole": "533.1 (0.79), 538.3 (0.80)"}, "edge_eV": {"r²SCAN, whole hole": 530.92, "r²SCAN, half a hole": 530.65, "LAK, whole hole": 530.89}, "mean_energy_eV": {"r²SCAN, whole hole": 538.14, "r²SCAN, half a hole": 538.15, "LAK, whole hole": 538.15}}, "change_from_the_perfect_film_eV": {"edge": {"r²SCAN, whole hole": -0.53, "r²SCAN, half a hole": -0.62, "LAK, whole hole": -0.53}, "mean energy": {"r²SCAN, whole hole": 0.07, "r²SCAN, half a hole": -0.04, "LAK, whole hole": 0.08}}, "run_times": ["r²SCAN ground state, with core levels and field gradients, in VASP, 2 runs (170 to 171 atoms): 769 to 1,074 s each on 16 vCPUs (AMD EPYC, Intel Xeon).", "r²SCAN single point with a core hole, and its absorption at that density, in VASP, 2 runs (170 to 171 atoms): 2,733 to 2,973 s each on 16 vCPUs (AMD EPYC).", "r²SCAN single point with half a core hole, and its absorption at that density, in VASP, 2 runs (170 to 171 atoms): 1,560 to 3,030 s each on 16 vCPUs (AMD EPYC).", "LAK single point with a core hole, and its absorption at that density, in VASP, 2 runs (170 to 171 atoms): 2,881 to 3,029 s each on 16 vCPUs (AMD EPYC).", "LAK ground state, with core levels and field gradients, in VASP, 2 runs (170 to 171 atoms): 757 to 758 s each on 16 vCPUs (AMD EPYC)."]}